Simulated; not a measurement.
{"material": "amorphous SiO₂/largely crystalline HfO₂ with an oxide layer of 75% Al and 25% W", "family": "dipole layers between amorphous silica and largely crystalline hafnia", "design": {"dopant": "W", "codopant": "Al", "share": 75}, "added_cations_1e14_per_cm2": {"Al": 5.44, "W": 1.81}, "method": "Learned potentials made this structure. NEP89 quenched the two films, and PET-MAD relaxed them, and then, with every mass set to 25 u, melted the middle of the stack at 5000 K, held it at 3200 K for 4.5 ps, cooled it to 1400 K in 9 ps and then to 100 K, and relaxed it. r²SCAN at 500 eV (PAW, Γ point, dipole correction) then relaxed it for up to 12 steps, towards 0.12 eV/Å. Atoms tagged 0 stayed where the potentials put them, and those tagged 2 moved as one body. The undoped stacks' and crystalline oxides' values were calculated beforehand in the DFT code, with the same PAW files. A threshold shift is the vacuum step of a blank, which is the same stack with a layer of HfO₂, less this stack's.", "check_against_measurements": "This method missed its check: for six elements, differences between mean shifts were 0.32 V off, where 0.25 was allowed and predicting no change gives 0.44. That supports a large change's direction, and not its size. The other quantities are unchecked. Measured with Al alone, in other stacks: +40 mV for each 10¹⁴/cm² (Suarez-Segovia et al., IEEE Electron Device Letters), and +0.12 V for 0.56 nm of its oxide (Zheng et al., IEEE Transactions on Electron Devices, 2022). No measured shift was compared for W.", "limits": "There is no silicon channel, gate metal or fixed charge, and the layer was put at the interface by hand. The potentials have no explicit long-range electrostatics. PET-MAD's energies favour large dipoles more than r²SCAN's do, so it probably exaggerates differences between layers. The slab's free faces can set its gap. The melt's height is fixed by an assumed volume for each oxide, which the added thickness mostly repeats.", "note": "This is one small glass. Its step scatters from glass to glass by 0.6 to 1.2 V, depending on the layer, so only the mean of many is a prediction. A state's shares are as the DFT code divides it among the atoms, and another division would give other shares.", "zero_of_the_shifts": "The blank only adds HfO₂ to HfO₂, which should shift nothing, yet its vacuum step lies 0.26 ± 0.05 V from that of the stack with no layer, for an unknown cause. So the zero of these shifts is unsure by about that much, and those from the blank were mostly more negative than the measured ones.", "threshold_shift_of_all_cells_V": {"mean": 0.065, "standard_error": 0.077, "cells": 125, "mean_from_the_stack_with_no_layer": 0.329}, "r2SCAN": {"vacuum_step_hafnia_less_silica_eV": -1.087, "slab_gap_eV": 3.203, "highest_filled_state_shares": {"Si": 0.0, "O": 0.93, "Hf": 0.07, "W": 0.0, "Al": 0.0}, "lowest_empty_state_shares": {"Si": 0.0, "O": 0.41, "Hf": 0.05, "W": 0.54, "Al": 0.01}, "threshold_shift_V": -0.779, "largest_force_left_eV_per_angstrom": 0.224, "dopants": {"Al": {"effective_coordination_number": 4.39, "oxygen_bond_angstrom": 1.819, "share_of_its_oxygens_on_Si": 0.36, "share_of_its_oxygens_on_Hf": 0.64}, "W": {"effective_coordination_number": 4.19, "oxygen_bond_angstrom": 1.818, "share_of_its_oxygens_on_Si": 0.0, "share_of_its_oxygens_on_Hf": 0.67}}, "Si_O_Si_bridges": 43, "oxygens_on_one_Si": 10, "O_O_bonds": 0}, "structure_from_the_learned_potentials": {"cell_angstrom": [10.5, 10.5, 29.0], "elements": "Si O O O O Si O Si O O O O O O O O Si O O O O Si Si O Si Si Si Si O O O O O O O O O Si O O O Si Si O O O Si O Si Si Si Si O O Si O O O O O O O Si Si O O Si Si O Si O O O O O O O Hf O O O O O O Hf Hf Hf Hf Hf Hf Hf O O Hf Hf Hf Hf Hf Hf Hf Hf Hf Hf O O O O O Hf O O O Hf O O Hf O O O O O O O O O O O O O Hf O O Hf O O O O O Hf O O O O O O W Al O O Al O O O O W Al O Al O Al O O O Al O O O", "tags": "00000110011001011111111110001000100000011011111001110100100101001111111022111212111212111222212111111221221221112122111222122212221122221112211211111111111111111111111", "positions_angstrom": [[9.438, 1.567, 7.332], [3.667, 6.087, 7.491], [10.252, 8.343, 5.712], [7.912, 2.169, 7.485], [0.241, 3.894, 8.613], [0.677, 9.034, 11.514], [5.537, 2.923, 16.323], [0.986, 3.529, 7.24], [6.335, 0.138, 7.246], [6.354, 5.996, 11.797], [4.546, 0.068, 11.099], [3.45, 8.221, 9.015], [4.907, 9.695, 5.355], [1.4, 2.203, 10.669], [9.073, 8.654, 8.211], [2.359, 3.904, 12.303], [1.352, 5.151, 12.171], [7.753, 4.051, 12.798], [0.964, 5.465, 10.608], [3.586, 8.96, 13.339], [2.335, 8.889, 11.24], [6.154, 7.122, 10.718], [4.62, 3.89, 15.274], [2.043, 6.34, 12.941], [10.231, 5.0, 9.648], [6.342, 1.71, 7.602], [2.511, 9.424, 8.425], [1.383, 8.343, 5.915], [8.484, 4.495, 15.51], [2.467, 2.821, 7.362], [5.47, 8.047, 7.295], [5.261, 2.635, 6.786], [7.249, 2.097, 14.516], [9.355, 0.16, 6.551], [1.267, 4.969, 6.566], [10.402, 2.577, 6.476], [9.43, 6.233, 8.952], [3.481, 10.419, 5.766], [10.253, 1.352, 8.726], [1.872, 0.012, 9.362], [5.445, 6.497, 9.391], [2.72, 5.62, 6.245], [3.099, 1.309, 14.419], [9.151, 4.174, 10.547], [5.913, 1.683, 9.233], [5.072, 8.166, 11.327], [2.653, 2.46, 11.682], [7.583, 8.795, 5.966], [6.082, 9.27, 6.431], [5.27, 1.495, 10.724], [3.899, 9.196, 11.715], [9.06, 7.715, 9.524], [2.229, 6.995, 5.481], [0.097, 0.016, 11.151], [9.071, 9.065, 6.622], [2.196, 9.582, 5.196], [9.021, 2.168, 12.377], [1.453, 8.596, 7.521], [3.56, 4.339, 5.578], [7.6, 7.772, 10.251], [3.37, 10.364, 7.407], [10.272, 8.085, 10.544], [4.518, 7.212, 8.304], [3.714, 2.834, 6.265], [8.859, 7.6, 16.707], [10.385, 4.649, 12.798], [7.473, 2.336, 12.979], [9.235, 3.769, 12.087], [2.738, 1.278, 12.819], [0.7, 0.932, 9.963], [4.055, 2.558, 10.878], [3.457, 1.497, 5.335], [0.144, 9.911, 21.777], [3.648, 2.138, 21.985], [0.776, 6.922, 17.827], [2.18, 0.524, 19.638], [7.206, 9.438, 15.58], [7.147, 0.665, 23.366], [4.99, 0.714, 19.243], [7.142, 9.911, 21.779], [3.607, 5.076, 15.691], [5.43, 3.61, 20.164], [2.229, 3.274, 20.252], [5.394, 7.072, 23.797], [7.167, 4.696, 19.615], [3.646, 0.664, 23.365], [8.705, 2.135, 18.55], [6.84, 10.363, 19.661], [2.293, 5.579, 17.034], [1.895, 8.502, 22.262], [8.896, 3.256, 22.281], [8.893, 4.63, 23.751], [1.896, 1.815, 23.801], [0.065, 0.767, 16.105], [5.395, 8.502, 22.261], [0.304, 10.092, 19.552], [2.005, 2.412, 18.567], [5.047, 0.911, 17.093], [5.174, 7.726, 18.376], [3.824, 4.957, 19.753], [0.236, 8.154, 16.186], [7.144, 5.922, 23.376], [3.644, 5.922, 23.376], [5.613, 6.108, 19.613], [8.894, 7.071, 23.797], [5.394, 9.876, 23.728], [7.106, 8.706, 18.702], [1.893, 4.63, 23.75], [5.396, 3.254, 22.282], [6.538, 6.833, 17.147], [9.945, 9.716, 15.221], [1.586, 8.513, 20.146], [0.144, 5.921, 23.375], [7.657, 6.805, 14.147], [3.643, 4.662, 21.796], [0.146, 0.665, 23.365], [9.515, 8.427, 19.697], [4.267, 0.313, 15.067], [3.555, 6.656, 18.117], [0.144, 4.663, 21.795], [5.395, 4.63, 23.75], [7.145, 4.664, 21.795], [0.588, 5.765, 15.5], [0.145, 2.14, 21.986], [8.898, 9.874, 23.73], [1.894, 7.071, 23.795], [4.554, 9.319, 17.109], [3.645, 7.386, 21.98], [0.144, 7.385, 21.978], [8.895, 8.501, 22.262], [7.051, 1.033, 17.954], [8.678, 3.332, 20.149], [1.897, 3.254, 22.282], [8.896, 1.814, 23.803], [7.145, 7.385, 21.979], [7.147, 2.14, 21.987], [8.802, 0.48, 19.786], [5.011, 8.903, 20.086], [0.419, 6.75, 19.803], [5.398, 1.814, 23.804], [1.896, 9.877, 23.73], [3.29, 1.552, 17.368], [8.744, 6.065, 19.307], [3.64, 9.91, 21.777], [3.651, 2.802, 14.583], [6.973, 7.736, 15.556], [7.385, 3.101, 16.047], [5.228, 7.767, 15.05], [2.039, 5.83, 20.076], [8.435, 7.578, 18.441], [1.784, 0.853, 15.227], [0.48, 9.656, 17.508], [7.5, 3.713, 17.868], [0.719, 3.946, 17.373], [10.242, 4.172, 15.785], [6.788, 5.467, 13.341], [6.393, 1.794, 11.904], [3.716, 10.265, 20.026], [0.36, 2.93, 14.759], [2.105, 7.93, 13.572], [3.171, 4.088, 18.066], [9.079, 2.256, 16.48], [0.595, 8.637, 13.058], [3.96, 9.012, 15.308], [0.176, 1.484, 18.298], [2.278, 8.14, 15.371], [5.765, 4.584, 14.397]]}, "structure_after_r2SCAN": {"cell_angstrom": [10.5, 10.5, 29.0], "elements": "Si O O O O Si O Si O O O O O O O O Si O O O O Si Si O Si Si Si Si O O O O O O O O O Si O O O Si Si O O O Si O Si Si Si Si O O Si O O O O O O O Si Si O O Si Si O Si O O O O O O O Hf O O O O O O Hf Hf Hf Hf Hf Hf Hf O O Hf Hf Hf Hf Hf Hf Hf Hf Hf Hf O O O O O Hf O O O Hf O O Hf O O O O O O O O O O O O O Hf O O Hf O O O O O Hf O O O O O O W Al O O Al O O O O W Al O Al O Al O O O Al O O O", "tags": "00000110011001011111111110001000100000011011111001110100100101001111111022111212111212111222212111111221221221112122111222122212221122221112211211111111111111111111111", "positions_angstrom": [[9.438, 1.567, 7.332], [3.667, 6.087, 7.491], [10.252, 8.343, 5.712], [7.912, 2.169, 7.485], [0.241, 3.894, 8.613], [0.63, 9.085, 11.58], [5.195, 3.316, 16.206], [0.986, 3.529, 7.24], [6.335, 0.138, 7.246], [6.43, 6.014, 11.689], [4.528, 0.087, 11.108], [3.45, 8.221, 9.015], [4.907, 9.695, 5.355], [1.392, 2.253, 10.57], [9.073, 8.654, 8.211], [2.369, 4.0, 12.166], [1.305, 5.201, 12.145], [7.678, 4.127, 12.757], [0.901, 5.521, 10.597], [3.652, 8.973, 13.421], [2.313, 8.897, 11.386], [6.162, 7.172, 10.68], [4.284, 4.175, 15.09], [1.95, 6.408, 12.924], [10.204, 4.986, 9.644], [6.342, 1.71, 7.602], [2.511, 9.424, 8.425], [1.383, 8.343, 5.915], [8.155, 4.81, 15.308], [2.467, 2.821, 7.362], [5.47, 8.047, 7.295], [5.261, 2.635, 6.786], [6.93, 2.302, 14.49], [9.355, 0.16, 6.551], [1.267, 4.969, 6.566], [10.402, 2.577, 6.476], [9.43, 6.233, 8.952], [3.481, 10.419, 5.766], [10.253, 1.352, 8.726], [1.862, -0.034, 9.406], [5.449, 6.51, 9.38], [2.72, 5.62, 6.245], [2.877, 1.502, 14.323], [9.146, 4.13, 10.546], [5.913, 1.661, 9.216], [5.065, 8.179, 11.343], [2.643, 2.547, 11.563], [7.583, 8.795, 5.966], [6.082, 9.27, 6.431], [5.248, 1.511, 10.692], [3.914, 9.224, 11.774], [9.066, 7.725, 9.527], [2.229, 6.995, 5.481], [0.1, 0.074, 11.184], [9.071, 9.065, 6.622], [2.196, 9.582, 5.196], [8.931, 2.21, 12.498], [1.453, 8.596, 7.521], [3.56, 4.339, 5.578], [7.591, 7.844, 10.212], [3.37, 10.364, 7.407], [10.237, 8.132, 10.596], [4.518, 7.212, 8.304], [3.714, 2.834, 6.265], [8.64, 8.059, 16.512], [10.36, 4.64, 12.79], [7.342, 2.43, 12.985], [9.177, 3.785, 12.103], [2.707, 1.381, 12.7], [0.702, 0.939, 9.955], [4.043, 2.59, 10.763], [3.457, 1.497, 5.335], [-0.203, 10.415, 21.583], [3.301, 2.641, 21.792], [0.49, 7.382, 17.603], [1.829, 1.023, 19.47], [6.954, 9.65, 15.129], [6.8, 1.169, 23.172], [4.582, 1.191, 19.143], [6.796, 10.415, 21.585], [3.332, 5.42, 15.456], [5.086, 4.102, 19.944], [1.901, 3.792, 20.072], [5.048, 7.576, 23.603], [6.819, 5.193, 19.404], [3.299, 1.167, 23.171], [8.368, 2.586, 18.409], [6.462, 10.832, 19.486], [2.055, 6.14, 16.767], [1.548, 9.006, 22.068], [8.548, 3.759, 22.088], [8.546, 5.133, 23.557], [1.549, 2.319, 23.607], [-0.163, 1.21, 15.943], [5.048, 9.006, 22.068], [-0.031, 10.572, 19.367], [1.607, 2.894, 18.43], [4.622, 1.384, 17.053], [4.973, 8.119, 18.146], [3.453, 5.444, 19.556], [0.043, 8.666, 15.97], [6.797, 6.426, 23.182], [3.297, 6.426, 23.182], [5.257, 6.608, 19.513], [8.547, 7.575, 23.603], [5.046, 10.38, 23.535], [6.829, 9.243, 18.447], [1.546, 5.133, 23.556], [5.049, 3.758, 22.088], [6.623, 7.11, 17.335], [9.61, 10.192, 15.081], [1.302, 9.046, 19.952], [-0.202, 6.425, 23.181], [7.238, 7.029, 14.078], [3.296, 5.166, 21.602], [-0.201, 1.169, 23.171], [9.233, 8.892, 19.408], [4.065, 0.582, 15.014], [3.312, 7.081, 17.923], [-0.203, 5.167, 21.601], [5.048, 5.134, 23.556], [6.798, 5.168, 21.602], [0.281, 6.05, 15.325], [-0.202, 2.644, 21.792], [8.551, 10.378, 23.536], [1.547, 7.575, 23.601], [4.095, 9.832, 17.175], [3.298, 7.889, 21.786], [-0.203, 7.889, 21.784], [8.548, 9.005, 22.068], [6.652, 1.528, 17.809], [8.308, 3.813, 19.972], [1.55, 3.758, 22.088], [8.549, 2.318, 23.61], [6.798, 7.889, 21.785], [6.8, 2.644, 21.793], [8.444, 0.928, 19.613], [4.716, 9.341, 19.881], [0.093, 7.219, 19.598], [5.051, 2.318, 23.61], [1.549, 10.38, 23.536], [2.848, 2.063, 17.162], [8.498, 6.524, 19.234], [3.293, 10.414, 21.583], [3.301, 3.036, 14.508], [6.9, 8.001, 15.551], [7.052, 3.411, 15.944], [5.021, 8.01, 15.731], [1.744, 6.387, 19.95], [8.077, 7.965, 18.274], [1.538, 0.928, 14.982], [0.301, 10.108, 17.3], [7.165, 4.152, 17.689], [0.071, 4.447, 17.442], [9.908, 4.519, 15.757], [6.668, 5.535, 13.284], [6.35, 1.845, 11.859], [3.317, 10.619, 19.801], [0.264, 3.2, 14.961], [2.099, 7.991, 13.556], [2.676, 4.602, 17.857], [8.73, 2.611, 16.344], [0.537, 8.718, 13.151], [3.778, 9.306, 15.397], [-0.174, 1.905, 18.14], [2.14, 8.279, 15.369], [5.443, 4.744, 14.141]]}, "run_times": ["melt and quench of 2 cells with the learned potential PET-MAD, 64 runs (167 atoms): 2,477 to 5,431 s each on 4 vCPUs (AMD EPYC, Intel Xeon).", "r²SCAN relaxation, 128 runs (167 atoms): 90 to 1,024 s each on 16 vCPUs (AMD EPYC, Intel Xeon).", "HSE06 single point, 4 runs (167 atoms): 403 to 511 s each on 16 vCPUs (AMD EPYC)."]}